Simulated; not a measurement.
{"formula": "In2O3", "space_group": "Ia-3", "property": "a dopant's or impurity's charge states, levels and formation energy", "of": {"defect": "La on In's site", "site": ["In", "24d", 0.2839, 0, 0.25]}, "series": ["Guests on In's site in In2O3 (Ia-3)", "La on In's site in different crystals"], "results": {"r²SCAN": {"method": {"name": "r²SCAN supercell at one k-point, searched from several starting structures in PBEsol, corrected for its size, and set against HSE06's band edges, with the energies of the states that are stable or nearly so from a larger supercell of 160 atoms", "program": "VASP 6.6.1 for the supercells and the alignment of the band edges, and our DFT code for the host's permittivities, gap in HSE06 and competing phases, with our own scripts for the search, the relaxations and the size correction", "known_error": "As it's run here, against 16 measured levels of s and p elements on a site (12 in Si or Ge), this method was 0.09 eV off on average, or 7% of the gap (34% at worst), where guessing mid-gap is 31% off. That passed our mark. It gave no value for 2 more. The tests of the method as it's run here weren't blind: the calculation, and our rules for which values count, were refined after results on those cases had been seen, though nothing was fitted to them. Localised holes have come out as much as 0.8 eV too deep, which for Zn in Ga₂O₃ was 108% of the measured depth. Formation energies were checked only for 8 interstitial 3d metals in Si, and were 0.43 eV (16%) from measured ones on average, and mostly too low.", "formation_energies": "They are VASP's, all raised by 0.08 eV, which is our DFT code's difference from it on single points at a charge of 0, each with its own elements. That is because VASP's PAW files here are lighter."}, "values": {"host_band_gap_in_HSE06_eV": 2.6, "stable_charges": [1, 0], "further_charges_may_be_stable": true, "transition_levels": [{"charges": "+1/0", "rests_on": "the carrier's orbital in the distorted cell without it, which avoids self-interaction", "above_valence_band_eV": 0.51, "below_conduction_band_eV": 2.1, "kind": "hole localised at the defect"}], "formation_energy_with_fermi_level_at_valence_band_top_eV": {"+1": 0.64, "0": 1.15}, "formation_energy_with_fermi_level_in_mid_gap_eV": 1.15, "growth_for_these_energies": {"favours_the_defect": "most", "chemical_potentials_from_elements_at_0_K_eV": {"La": -4.73, "In": -0.02}, "in_equilibrium_with": ["solid LaInO₃ from the Materials Project"]}, "unpaired_electrons": {"+1": 1, "0": 0}, "capture_of_a_carrier": {"charge_before": 1, "captures": "electron", "zero_phonon_line_eV": 2.1, "relaxation_energy_eV": 0.74, "mean_phonon_energy_meV": 48, "huang_rhys_factor": 15.3, "classical_barrier_to_nonradiative_capture_eV": 0.63, "emission_peak_if_radiative_eV": 1.36, "emission_width_at_300_K_eV": 0.52}}, "bader_charges": {"method": "Bader's partition of r²SCAN's density in our DFT code, on VASP's structures and spins, in units of e. They are usually much smaller than formal charges.", "by_the_cell's_charge": {"+2": {"guest": 2.1, "atom_that_it_replaces": 1.95, "nearest_neighbours": [{"element": "O", "count": 6, "mean_charge": -1.11, "in_the_perfect_crystal": -1.3}]}, "0": {"guest": 2.13, "atom_that_it_replaces": 1.95, "nearest_neighbours": [{"element": "O", "count": 6, "mean_charge": -1.33, "in_the_perfect_crystal": -1.3}]}}}, "second_code": {"method": "Our DFT code repeated the stable states in r²SCAN as single points on VASP's structures and spins, with its own PAW files and its own energies of the elements. It then searched each for a lower electronic state, with the spin free and the atoms held. The structures, the band edges, any change in a larger supercell and any hydrogen-like estimate are taken from the first calculation, so those aren't checked. For a localised carrier only the closed shell at its structure was repeated, since its energy is taken from that.", "levels_above_valence_band": {"(+1/0)": {"VASP_eV": 0.51, "dft_eV": 0.5, "difference_as_percent_of_the_gap": -0.3}}, "formation_energy_from_the_elements_in_mid_gap": {"VASP_eV": -3.64, "dft_eV": -3.56, "difference_as_percent": 2.1}, "search_by_charge": {"+2": "It found no state more than 0.05 eV lower.", "0": "It found no state more than 0.05 eV lower."}}}, "HSE06": {"method": {"name": "HSE06 supercell at one k-point, with the atoms relaxed from where r²SCAN left them after a search in PBEsol, and corrected for its size, with r²SCAN's changes of energy in a larger supercell of 160 atoms", "program": "Our DFT code, after the semilocal runs in VASP 6.6.1, with our own scripts for the search, the relaxations and the size correction", "known_error": "As it's run here, against 18 measured levels of s and p elements on a site (13 in Si or Ge), this method was 0.08 eV off on average, or 9% of the gap (36% at worst), and mostly too high, where guessing mid-gap is 32% off. That passed our mark. The tests of the method as it's run here weren't blind: the calculation, and our rules for which values count, were refined after results on those cases had been seen, though nothing was fitted to them. It usually binds a localised hole less deeply than the study in r²SCAN does."}, "values": {"stable_charges": null, "transition_levels": null}}, "DD-RSH-CAM": {"method": {"name": "DD-RSH-CAM supercell at one k-point, with the atoms relaxed from where r²SCAN left them after a search in PBEsol, and corrected for its size, with r²SCAN's changes of energy in a larger supercell of 160 atoms", "program": "Our DFT code, after the semilocal runs in VASP 6.6.1, with our own scripts for the search, the relaxations and the size correction", "known_error": "As it's run here, against 16 measured levels of s and p elements on a site (13 in Si or Ge), this method was 0.10 eV off on average, or 10% of the gap (42% at worst), and mostly too high, where guessing mid-gap is 31% off. That passed our mark. It gave no value for 2 more. The tests of the method as it's run here weren't blind: the calculation, and our rules for which values count, were refined after results on those cases had been seen, though nothing was fitted to them. Localised holes have come out over 1 eV too deep, which for Li in MgO is over 150% of the measured depth."}, "values": {"host_band_gap_eV": 3.68, "stable_charges": [1, 0], "further_charges_may_be_stable": true, "transition_levels": [{"charges": "+1/0", "above_valence_band_eV": 1.2, "below_conduction_band_eV": 2.47}], "capture_of_a_carrier": {"charge_before": 1, "captures": "electron", "zero_phonon_line_eV": 2.47, "relaxation_energy_eV": 1.23, "mean_phonon_energy_meV": 47, "huang_rhys_factor": 26.3, "classical_barrier_to_nonradiative_capture_eV": 0.31, "emission_peak_if_radiative_eV": 1.24, "emission_width_at_300_K_eV": 0.67}}}}, "formation_energy_from_the_elements_in_mid_gap": {"about": "The guest comes from its element at 0 K, and any atom that it replaces returns to its own, so no compound limits their chemical potentials. The Fermi level is in the middle of HSE06's gap, and each method has its own lowest charge there. The elements have r²SCAN's structures and magnetic orders in each method, but for weak moments and moves worth under 0.05 eV, and any change that r²SCAN found in a larger supercell is added in each. Unless it's noted otherwise, the r²SCAN and rev-vdW-DF2 values are VASP's, shifted by our DFT code's difference from it on single points in r²SCAN. The HSE06 value comes from the same code and supercells as its levels, with no dispersion forces. The rev-vdW-DF2 value comes from single points in VASP on r²SCAN's structures and spins, at each charge within 0.5 eV of the lowest in r²SCAN. HSE06's and rev-vdW-DF2's formation energies haven't been checked against measurements. HSE06's value rests on elemental La, and a hybrid is poorly suited to a metal with partly filled d bands.", "r²SCAN": {"program": "VASP, shifted towards our DFT code", "charge": 0, "energy_eV": -3.56}, "HSE06": {"program": "our DFT code", "charge": 0, "energy_eV": -3.86, "by_charge_with_fermi_level_at_valence_band_top_eV": {"0": -3.86}}, "rev-vdW-DF2": {"program": "VASP, shifted towards our DFT code", "charge": 0, "energy_eV": -3.54}, "agreement": {"on_the_sign": "they agree", "spread_eV": 0.32, "spread_as_percent_of_the_mean_size": 9}}, "explaining_quantities": {"about": "These are for the first supercell, and the charges that came out stable, except those whose energy is only an estimate. Each functional relaxes from the last one's structure, and stops once it's predicted to gain under 8 meV more (16 in r²SCAN, after its first step), so distances may be a few hundredths of an Å off its own minimum, or still the last one's. One k-point can split bonds that should be equal, by as much as 6% for a soft centre in a narrow gap, and so a splitting of that size doesn't show a real distortion. A guest's move off its site may be false too. Orbitals are Kohn–Sham ones at the supercell's one k-point, which misses the band edges, and count from that functional's own valence-band top with no correction for the cell's charge, so they aren't transition levels. The nearest atoms needn't all be bonded.", "host_band_edges_on_r²SCAN's_structure_with_the_mean_potentials_aligned": {"r²SCAN": {"valence_band_top_eV": 0.0, "conduction_band_bottom_eV": 1.66}, "HSE06": {"valence_band_top_eV": -0.75, "conduction_band_bottom_eV": 1.85}}, "host_static_permittivity_in_r²SCAN_principal_values": [10.5, 10.5, 10.5], "r²SCAN": {"moments_and_shares": "within VASP's atomic spheres", "nearest_atoms_of_the_replaced_atom_Å": {"O": [2.14, 2.14, 2.21, 2.21, 2.23, 2.23]}, "by_charge": {"+2": {"is_settled": false, "nearest_atoms_Å": {"O": [2.32, 2.33, 2.33, 2.33, 2.36, 2.36]}, "guest_off_its_site_Å": 0.2, "largest_move_of_a_host_atom_Å": 0.89, "the_cell's_moment_μB": 0, "highest_filled_orbital": {"eV": -0.04, "percent_on_the_guest": 2}, "lowest_empty_orbital": {"eV": 2.41, "percent_on_the_guest": 0}}, "+1": {"nearest_atoms_Å": {"O": [2.25, 2.28, 2.35, 2.36, 2.42, 2.49]}, "guest_off_its_site_Å": 0.05, "largest_move_of_a_host_atom_Å": 0.28, "percent_of_the_trapped_carrier_on_the_guest": 6}, "0": {"nearest_atoms_Å": {"O": [2.3, 2.3, 2.38, 2.38, 2.44, 2.44]}, "guest_off_its_site_Å": 0.04, "largest_move_of_a_host_atom_Å": 0.2, "the_cell's_moment_μB": 0, "highest_filled_orbital": {"eV": 0.0, "percent_on_the_guest": 1}, "lowest_empty_orbital": {"eV": 2.68, "percent_on_the_guest": 0}}}}, "HSE06": {"moments_and_shares": "Hirshfeld's and Voronoi's, in our DFT code", "nearest_atoms_of_the_replaced_atom_Å": {"O": [2.14, 2.14, 2.2, 2.21, 2.22, 2.23]}, "by_charge": {"+2": {"is_settled": false, "nearest_atoms_Å": {"O": [2.31, 2.31, 2.33, 2.33, 2.33, 2.33]}, "guest_off_its_site_Å": 0.18, "largest_move_of_a_host_atom_Å": 0.9, "the_cell's_moment_μB": 0, "highest_filled_orbital": {"eV": -0.04, "percent_on_the_guest": 2}, "lowest_empty_orbital": {"eV": 3.41, "percent_on_the_guest": 0}}, "0": {"is_settled": false, "nearest_atoms_Å": {"O": [2.28, 2.28, 2.36, 2.36, 2.41, 2.41]}, "guest_off_its_site_Å": 0.05, "largest_move_of_a_host_atom_Å": 0.18, "the_cell's_moment_μB": 0, "highest_filled_orbital": {"eV": -0.01, "percent_on_the_guest": 0}, "lowest_empty_orbital": {"eV": 3.63, "percent_on_the_guest": 0}}}}, "DD-RSH-CAM": {"moments_and_shares": "Hirshfeld's and Voronoi's, in our DFT code", "nearest_atoms_of_the_replaced_atom_Å": {"O": [2.14, 2.14, 2.21, 2.21, 2.22, 2.22]}, "by_charge": {"+2": {"is_settled": false, "nearest_atoms_Å": {"O": [2.3, 2.3, 2.33, 2.33, 2.34, 2.34]}, "guest_off_its_site_Å": 0.17, "largest_move_of_a_host_atom_Å": 0.92, "the_cell's_moment_μB": 0, "highest_filled_orbital": {"eV": -0.05, "percent_on_the_guest": 1}, "lowest_empty_orbital": {"eV": 4.52, "percent_on_the_guest": 0}}, "+1": {"nearest_atoms_Å": {"O": [2.23, 2.29, 2.36, 2.36, 2.4, 2.55]}, "guest_off_its_site_Å": 0.08, "largest_move_of_a_host_atom_Å": 0.3, "the_cell's_moment_μB": 1, "moment_on_the_guest_μB": 0.04, "highest_filled_orbital": {"eV": -0.04, "percent_on_the_guest": 0}, "lowest_empty_orbital": {"eV": 3.39, "percent_on_the_guest": 6}}, "0": {"nearest_atoms_Å": {"O": [2.29, 2.29, 2.37, 2.37, 2.41, 2.41]}, "guest_off_its_site_Å": 0.06, "largest_move_of_a_host_atom_Å": 0.19, "the_cell's_moment_μB": 0, "highest_filled_orbital": {"eV": -0.01, "percent_on_the_guest": 0}, "lowest_empty_orbital": {"eV": 4.73, "percent_on_the_guest": 0}}}}}, "structure": {"host": {"relaxed_in": "r²SCAN", "relaxed_by": "our DFT code", "cell": {"a": 10.157}, "sites": [["In", "8a", 0, 0, 0], ["In", "24d", 0.2839, 0, 0.25], ["O", "48e", 0.0954, 0.1401, 0.6322]], "starting_structure": "a measured one from the Crystallography Open Database"}, "defect_in_r²SCAN": {"supercell_vectors_Å": [[0.0, 0.0, -10.157], [0.0, 10.157, 0.0], [10.157, 0.0, 0.0]], "the_16_nearest_atoms_from_the_guest_by_charge_Å": {"+2, not settled": [["O", 1.02, -1.6, -1.34], ["O", 0.68, -1.42, 1.71], ["O", 1.02, 1.61, 1.33], ["O", 0.68, 1.43, -1.72], ["O", -2.23, -0.52, -0.57], ["O", -2.24, 0.51, 0.54], ["In", 2.03, 0.03, 2.61], ["In", 2.02, -2.6, 0.35], ["In", 2.03, -0.02, -2.62], ["In", 2.02, 2.6, -0.36], ["In", -0.49, 2.32, 2.68], ["In", -0.49, -2.31, -2.69], ["O", 3.27, -0.95, 1.1], ["O", 3.27, 0.95, -1.11], ["In", -0.53, -2.92, 2.58], ["In", -0.53, 2.92, -2.59]], "+1": [["O", -1.6, -1.07, -1.17], ["O", -1.59, 1.05, 1.25], ["O", 0.92, 1.37, -1.68], ["O", 0.9, -1.4, 1.67], ["O", 1.3, -1.58, -1.28], ["O", 1.38, 1.62, 1.29], ["In", 2.27, -0.07, -2.57], ["In", 2.28, 2.55, -0.46], ["In", 2.25, -2.6, 0.34], ["In", -0.32, -2.28, -2.59], ["In", 2.27, -0.06, 2.62], ["In", -0.4, 2.25, 2.66], ["O", 3.58, 0.92, -1.12], ["In", -0.3, 2.88, -2.56], ["O", 3.56, -1.01, 1.12], ["In", -2.9, -0.06, -2.57]], "0": [["O", -1.63, -1.06, -1.22], ["O", -1.63, 1.07, 1.22], ["O", 0.92, -1.41, 1.68], ["O", 0.92, 1.41, -1.68], ["O", 1.32, -1.57, -1.31], ["O", 1.32, 1.58, 1.31], ["In", 2.26, 0.04, 2.57], ["In", 2.26, -0.03, -2.57], ["In", 2.26, -2.57, 0.34], ["In", 2.26, 2.57, -0.34], ["In", -0.33, 2.25, 2.59], ["In", -0.33, -2.24, -2.6], ["O", 3.57, -0.95, 1.11], ["O", 3.57, 0.96, -1.11], ["In", -0.29, -2.89, 2.56], ["In", -0.29, 2.9, -2.56]]}}}, "notes": {"on all the methods": ["Charges from +4 to −2 were calculated, in a supercell of 80 atoms whose images lie 10.2 Å apart. There, at one mean-value k-point, away from Γ, VASP relaxed 73 defect structures with PBEsol, and then, with r²SCAN, the best at each charge that the defect held. A relaxation stops, often at its first step in the second functional, once it is predicted to gain under 4 meV more in the first or 8 meV in the second (16 after its first step), and that gain is counted. One that runs out of steps may have up to 50 meV left. The size correction (after Kumagai and Oba) uses a static permittivity of 10.5. Of the structures in PBEsol, 16 began from random distortions on the reported site, at charges of +2 and 0. Where PBEsol left other forms near the best there, the lowest few were relaxed in r²SCAN too. That stage found no clearly lower state that is counted. Each of two sites of In had its own search through the charges. The numbers here are for the site In2, on which the defect costs least in r²SCAN, to within 0.1 eV, in mid-gap.", "The levels on the other site are only for information, and are from r²SCAN's energies in the first supercell, counted from HSE06's valence-band top. On In1 it costs 0.02 eV more in mid-gap, and has (+1/0) at 0.51 eV.", "An electron that might trap itself beside it wasn't sought.", "This La has no valence electron left to give once the defect's charge is 0, so at +2 the further holes are on the host's atoms.", "Only the nearest neighbours are listed, so longer bonds may be left out.", "An element's sites are numbered in the order in which the structure lists them.", "Every value leaves out spin–orbit coupling, which in r²SCAN hardly changes the host's gap.", "The host was relaxed with its symmetry kept. On a coarser k-mesh that both codes took, VASP's gap with the supercell's PAW files differs from our DFT code's in HSE06 by +0.003 eV (+0.1%), and in DD-RSH-CAM by −0.003 eV (−0.1%).", "DD-RSH-CAM's share of exact exchange comes from the electronic permittivity in r²SCAN, and wasn't made self-consistent. Fitted to the screening in the random-phase approximation on r²SCAN's bands, its inverse range is 1.40 Å⁻¹.", "The search can still miss a lower structure. In 91 settled defects of a random sample, twelve further random starting structures at each charge that they held lowered the least energy at some Fermi level by over 0.1 eV in 11, in r²SCAN's first supercell. The median of those falls was 0.4 eV (17% of the gap), and the largest 1.9 eV. Counting unstable charges too, 27 of 424 states fell by over 0.1 eV. This record's values include no such further random structures.", "To scale any error here, 0.1 eV is 3.8% of this crystal's gap in HSE06. The tests and other runs of ours that the methods' notes cite mostly used earlier builds of the programs."], "on r²SCAN": ["Aligned by the mean electrostatic potential, HSE06's valence-band top lies 0.75 eV below r²SCAN's, and its conduction-band bottom 0.19 eV above r²SCAN's, whose gap is 1.66 eV with the supercell's settings. Unless it is said below, a deep level stays put while those edges move, so its depth changes by that edge's shift.", "With r²SCAN, VASP also relaxed the states that are stable or nearly so in a larger supercell, of 160 atoms whose images lie 14.4 Å apart, and corrected them likewise. That changed their energies by +0.01 eV at +2, +0.05 eV at +1 with the hole trapped, 0.00 eV at +1 with the hole trapped in another way and 0.00 eV at 0. The results include those changes, while the structures and the relaxation that follows a capture are the first cell's. Any other charge takes the change of the nearest one that was repeated without a trapped carrier. Counting from the valence-band top, the first cell alone gave (+2/+1) unsettled at 0.03 eV; (+1/0) at 0.53 eV.", "At the level (+1/0) the hole is localised on a pair of O that were 2.84 Å apart. Its energy is taken from the orbital that it empties, in the distorted cell with that orbital filled, since r²SCAN would spread it out, and moves with the valence-band top from r²SCAN to HSE06.", "At a charge of 0, it has 6 O at 2.30 to 2.44 Å, where In had 6 O at 2.14 to 2.23 Å. At a charge of +2, it has 6 O at 2.32 to 2.36 Å, where In had 6 O at 2.14 to 2.23 Å, and 2 O atoms have moved 0.9 Å off their sites, and two O have formed a bond of 1.51 Å. At a charge of +1 the defect has the localised hole. It is shared by two O, which close from 2.84 to 2.62 Å and hold 50% and 23% of its orbital.", "At a charge of +1 the defect can capture an electron from the conduction-band bottom, which frees 2.10 eV. The atoms then move, by 2.4 amu^½ Å in mass-weighted distance, and give 0.74 eV to phonons, so the emission peaks at 1.36 eV. Of that relaxation, 0.23 eV is the correction for the cell's size, mostly for the ions' polarisation beyond it. The motion and its forces are only those within the cell. By the forces that set off that motion, the phonons' mean energy is 48 meV, and so the Huang–Rhys factor is 15. That makes the band 0.44 eV wide at half its height in the cold, and 0.52 eV at 300 K. The two states' parabolas cross 0.63 eV up, which is the classical barrier to capture without light. Any error in HSE06's gap passes into these energies. Stiff modes rule the phonons' mean energy, so the Huang–Rhys factor is a lower bound. In our tests of an earlier version of this method in GaN, emission peaks were 0.15 to 0.9 eV too low, or 4 to 26% of its gap.", "Where La has a partly filled d or f shell, its levels are less sure, since r²SCAN misplaces such a shell.", "At a charge of +2, some of the holes are in a bond between the host's own O atoms. In r²SCAN the lowest such bond that we found in the perfect crystal, calculated likewise, has its own level (+2/0) 0.33 eV above the valence-band top. The defect's state in r²SCAN lies 0.10 eV higher than it would with such holes in such bonds far away, so they are taken as the host's, and that method counts no charge from +2 up. By this method a hole also traps itself in the perfect crystal, by 0.34 eV, so no more than the rest of its depth binds it to the defect. Whether a charge more positive than +1 is stable isn't known, since that turns on an energy that this method can't give.", "These numbers aren't settled, and are only for information. With the Fermi level at the valence-band top, the formation energy came out at 0.59 eV at a charge of +2. Counted from the valence-band top, the runs put the level (+2/+1) at 0.05 eV.", "O₂ is taken as no richer than at 1000 K and 1 bar, and all else is at 0 K.", "HSE06 often makes so wide a gap too narrow, by a few tenths of an eV or, in the widest, by over 2 eV, so levels may lie further from one edge or both than is given, and one just inside the true gap may be missed. The edges' error also passes into the formation energies of charged states, and of those with a shallow or localised carrier.", "The chemical potentials rest on energies at 0 K in r²SCAN, by our DFT code, of the elements, the host and any competing phases, each relaxed within its symmetry and searched for lower magnetic states in small cells. Those phases were picked from lists of known and predicted crystals by earlier calculations and learned potentials' estimates, so one may have been missed. Unmeasured cells that seem to be only the host with a little of the guest weren't counted.", "The formation energy depends only on the difference between the two chemical potentials, and other pairs may give the same."], "on HSE06": ["Our DFT code then relaxed the perfect cell and four of the defect's structures in HSE06, on the same lattice. The perfect cell's atoms hardly moved. That hardly changed the gap.", "At a charge of +2, some of the holes are in a bond between the host's own O atoms. In HSE06 the lowest such bond that we found in the perfect crystal, calculated likewise, has its own level (+2/0) 0.43 eV above the valence-band top. The defect's state in HSE06 lies 0.12 eV higher than it would with such holes in such bonds far away, so they are taken as the host's, and that method counts no charge from +2 up. Whether a charge more positive than 0 is stable isn't known.", "At each structure's end our DFT code searched for a lower electronic state, with the net spin free. The atoms were held in that search, so it can miss a state that is lower only once they have moved. For the states that count it found none more than 0.03 eV lower.", "With r²SCAN, VASP also relaxed the states that are stable or nearly so in a larger supercell, of 160 atoms whose images lie 14.4 Å apart, and corrected them likewise. That changed their energies by +0.01 eV at +2, 0.00 eV at +1 and 0.00 eV at 0. HSE06 wasn't run in that cell, and its energies at those charges are given the same changes. Any other charge takes the change of the nearest one that was repeated without a trapped carrier. Where its own hole is spread and not trapped, that state takes the change of the one without it.", "As the Fermi level rises through the gap, the defect's charge seems to go from +2 to 0. (+2/0) isn't settled, and came out 0.37 eV above the valence-band top and 2.24 eV below the conduction-band bottom. It takes more than one electron at once (negative U), and there the charge +1 lies 0.11 eV higher. No negative state was found to be stable in the gap.", "Counting from the valence-band top, the study from r²SCAN's energies, in the same gap, has (+2/+1) unsettled at 0.05 eV; (+1/0) at 0.51 eV. That study's energy at a charge of +1 isn't plain r²SCAN's, whose self-interaction tends to spread a carrier. The trapped hole's energy is taken from its orbital, as calculated in the same structure without that carrier. Not all of that study's levels are settled.", "At a charge of 0, it has 6 O at 2.28 to 2.41 Å, where In had 6 O at 2.14 to 2.23 Å. At a charge of +2, it has 6 O at 2.33 Å, where In had 6 O at 2.14 to 2.23 Å, and 2 O atoms have moved 0.9 Å off their sites, and two O have formed a bond of 1.46 Å.", "The defect's own relaxation in HSE06 gained 0.06 eV at +2, 0.04 eV at +1 and 0.01 eV at 0. With self-interaction taken out, the study in r²SCAN traps a hole 0.51 eV from the valence-band top, at a charge of +1. Methods can differ by half an eV or more on such a carrier, even on one structure.", "The following capture's numbers are only for information, and aren't settled, since one of its two states isn't counted as stable. At a charge of +2 the defect can capture an electron from the conduction-band bottom, which frees 2.13 eV. Its luminescence isn't settled, since with the atoms held the charge of +1 didn't stay on the defect, so these numbers are only for information. Of that relaxation, 0.25 eV is the correction for the cell's size, mostly for the ions' polarisation beyond it. The motion and its forces are only those within the cell. By the forces that set off that motion, the phonons' mean energy is 3 meV, and so the Huang–Rhys factor is 848. The two states' parabolas cross 0.02 eV up, which is the classical barrier to capture without light. Any error in HSE06's gap passes into these energies. This capture is at the level (+2/+1), 0.48 eV above the valence-band top and 2.13 eV below the conduction-band bottom. That isn't among the levels above, since the state at a charge of +1 misses being stable by 0.11 eV where it comes nearest. In that state, with one unpaired electron and 85% of the atoms' spin on two O, it has 6 O at 2.25 to 2.54 Å, where In had 6 O at 2.14 to 2.23 Å.", "Where La has a partly filled d or f shell, its levels are less sure, since its starting structures and spins come from semilocal functionals, and a hybrid too can misplace such a shell.", "HSE06 often makes so wide a gap too narrow, by a few tenths of an eV or, in the widest, by over 2 eV, so levels may lie further from one edge or both than is given, and one just inside the true gap may be missed."], "on DD-RSH-CAM": ["Our DFT code then relaxed the perfect cell and four of the defect's structures in DD-RSH-CAM, on the same lattice. The perfect cell's atoms moved by up to 0.01 Å, which gained 0.03 eV, and the defect's structures were given the same moves beforehand. The valence-band top and the gap of 3.68 eV are DD-RSH-CAM's by our DFT code for the crystal's own cell, whose atoms were relaxed likewise, but on a k-mesh and with its symmetry kept. That hardly changed the gap. DD-RSH-CAM's share of exact exchange falls from 100% at short range to 23% at long range, which is the inverse of the crystal's electronic permittivity, and is half way between at 0.3 Å.", "At a charge of +2, some of the holes are in a bond between the host's own O atoms. In DD-RSH-CAM the lowest such bond that we found in the perfect crystal, calculated likewise, has its own level (+2/0) 1.29 eV above the valence-band top. The defect's state in DD-RSH-CAM lies 0.19 eV higher than it would with such holes in such bonds far away, so they are taken as the host's, and that method counts no charge from +2 up. Whether a charge more positive than +1 is stable isn't known.", "At each structure's end our DFT code searched for a lower electronic state, with the net spin free. The atoms were held in that search, so it can miss a state that is lower only once they have moved. For the states that count it found none more than 0.03 eV lower.", "With r²SCAN, VASP also relaxed the states that are stable or nearly so in a larger supercell, of 160 atoms whose images lie 14.4 Å apart, and corrected them likewise. That changed their energies by +0.01 eV at +2, 0.00 eV at +1 and 0.00 eV at 0. DD-RSH-CAM wasn't run in that cell, and its energies at those charges are given the same changes. Any other charge takes the change of the nearest one that was repeated without a trapped carrier. Where its own hole is spread and not trapped, that state takes the change of the one without it.", "As the Fermi level rises through the gap, the defect's charge seems to go from +2 to +1, then 0. (+2/+1) isn't settled, and came out 1.18 eV above the valence-band top and 2.50 eV below the conduction-band bottom. (+1/0) lies 1.20 eV above the valence-band top and 2.47 eV below the conduction-band bottom. No negative state was found to be stable in the gap.", "Counting from the valence-band top, the study from r²SCAN's energies, in HSE06's gap of 2.6 eV, has (+2/+1) unsettled at 0.05 eV; (+1/0) at 0.51 eV. That puts (+1/0) 2.10 eV below HSE06's conduction-band bottom. That study's energy at a charge of +1 isn't plain r²SCAN's, whose self-interaction tends to spread a carrier. The trapped hole's energy is taken from its orbital, as calculated in the same structure without that carrier. Not all of that study's levels are settled.", "At a charge of 0, it has 6 O at 2.29 to 2.41 Å, where In had 6 O at 2.14 to 2.22 Å. At a charge of +1, with one unpaired electron and 82% of the atoms' spin on one O, it has 6 O at 2.23 to 2.55 Å, where In had 6 O at 2.14 to 2.22 Å. At a charge of +2, it has 6 O at 2.30 to 2.34 Å, where In had 6 O at 2.14 to 2.22 Å, and 2 O atoms have moved 0.9 Å off their sites, and two O have formed a bond of 1.44 Å.", "The defect's own relaxation in DD-RSH-CAM gained 0.13 eV at +2, 0.14 eV at +1 and 0.02 eV at 0. With self-interaction taken out, the study in r²SCAN traps a hole 0.51 eV from the valence-band top, at a charge of +1. Methods can differ by half an eV or more on such a carrier, even on one structure.", "At a charge of +1 the defect can capture an electron from the conduction-band bottom, which frees 2.47 eV. The atoms then move, by 3.3 amu^½ Å in mass-weighted distance, and give 1.23 eV to phonons, so the emission peaks at 1.24 eV. Of that relaxation, 0.25 eV is the correction for the cell's size, mostly for the ions' polarisation beyond it. The motion and its forces are only those within the cell. By the forces that set off that motion, the phonons' mean energy is 47 meV, and so the Huang–Rhys factor is 26. That makes the band 0.57 eV wide at half its height in the cold, and 0.67 eV at 300 K. The two states' parabolas cross 0.31 eV up, which is the classical barrier to capture without light. Any error in DD-RSH-CAM's gap passes into these energies. Stiff modes rule the phonons' mean energy, so the Huang–Rhys factor is a lower bound. This hybrid's light, as it's calculated here, wasn't checked against measurement.", "Where La has a partly filled d or f shell, its levels are less sure, since its starting structures and spins come from semilocal functionals, and a hybrid too can misplace such a shell.", "In our tests on oxides of Zn, Cd or main-group metals, DD-RSH-CAM's gap was usually wider than the measured one, in nine of them by 0.7 eV on average. So this gap may be too wide, and levels may lie nearer one edge or both than is given.", "The search can miss holes that are trapped on separate anions, and the hybrid was given a further start for them only where its notes say so, on one choice of atoms. So a state with several holes may lie lower than any here, by some tenths of an eV or more, which would move or add levels on the valence band's side."]}, "run_times": ["HSE06 single point, with a search for lower states, in our DFT code (80 atoms): 14 s on one H100.", "HSE06 relaxation, with a search for lower states, in our DFT code, 4 runs (80 atoms): 13 to 29 s each on one H200.", "HSE06 band edges of the host in our DFT code (40 atoms): 54 s on 16 vCPUs (AMD EPYC).", "HSE06 relaxation of the host's own cell in our DFT code (40 atoms): 105 s on 8 vCPUs (AMD EPYC).", "HSE06 band edges of the host in our DFT code (40 atoms): 225 s on 8 vCPUs (Intel Xeon).", "HSE06 relaxation, with a search for lower states, in our DFT code (80 atoms): 51 s on one H100.", "DD-RSH-CAM single point, with a search for lower states, in our DFT code (80 atoms): 454 s on 8 vCPUs (AMD EPYC).", "DD-RSH-CAM relaxation, with a search for lower states, in our DFT code (80 atoms): 398 s on 8 vCPUs (AMD EPYC).", "DD-RSH-CAM band edges of the host in our DFT code (40 atoms): 102 s on 16 vCPUs (AMD EPYC).", "DD-RSH-CAM relaxation of the host's own cell in our DFT code (40 atoms): 226 s on 8 vCPUs (Intel Xeon).", "DD-RSH-CAM band edges of the host in our DFT code (40 atoms): 318 s on 8 vCPUs (AMD EPYC).", "DD-RSH-CAM relaxation, with a search for lower states, in our DFT code, 3 runs (80 atoms): 27 to 57 s each on one H200.", "DD-RSH-CAM relaxation, with a search for lower states, in our DFT code (80 atoms): 63 s on one H100.", "HSE06 single point, with a search for lower states, in our DFT code (80 atoms): 15 s on one H200.", "HSE06 relaxation, with a search for lower states, in our DFT code (80 atoms): 1,157 s on 8 vCPUs (Intel Xeon).", "DD-RSH-CAM single point, with a search for lower states, in our DFT code (80 atoms): 16 s on one H100.", "HSE06 single point of a reference in our DFT code, 2 runs (1 to 4 atoms): 26 to 67 s each on 8 vCPUs (AMD EPYC).", "r²SCAN single point, with a search for lower states, in our DFT code, 4 runs (80 atoms): 40 to 55 s each on 8 vCPUs (AMD EPYC).", "r²SCAN single point of a reference in our DFT code, 2 runs (1 to 4 atoms): 4 to 5 s each on 8 vCPUs (AMD EPYC)."]}